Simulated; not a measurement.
{"formula": "Cs2SnGe3O9", "space_group": "P6_3/m", "property": "band gap under pressure", "method": {"name": "r²SCAN, from cells of slightly less and more volume with the shape and atoms relaxed, at 0 K", "program": "dft", "known_error": "In our tests of r²SCAN on nine mostly stiff crystals without moments, the gap's dE/d ln V was on average 1.0 eV from the measured one and its dE/dP 7 meV per GPa, though a soft crystal's error per GPa can be many times that."}, "notes": ["The slopes leave out spin–orbit coupling, which can change them.", "The remaining notes are on the crystal's structure and ground state.", "The gap in r²SCAN is typically 20 to 30% too narrow, by our tests."], "values": {"gap_slope_with_pressure_meV_per_GPa": 91.2, "gap_slope_with_log_volume_eV": -6.58, "least_direct_gap_slope_with_log_volume_eV": -6.67, "hydrostatic_bulk_modulus_GPa": 72.2}, "structure": {"cell": {"a": 7.316, "c": 10.511}, "sites": [["Cs", "4f", "1/3", "2/3", 0.0592], ["Sn", "2b", 0, 0, 0], ["Ge", "6h", 0.3742, 0.2336, 0.25], ["O", "6h", 0.4951, 0.076, 0.25], ["O", "12i", 0.031, 0.2466, 0.6088]], "relaxed_in": "r²SCAN", "starting_structure": "a measured one from the Crystallography Open Database"}, "ground_state": {"method": "r²SCAN", "program": "dft", "energy_above_hull_meV_per_atom": 0, "band_gap_eV": 3.59, "band_gap_with_spin_orbit_eV": 3.59, "magnetic_order": "none"}, "notes_on_the_results": {"notes": ["With 2% less and more volume (steps of 0.02 in ln V), and the shape and atoms relaxed, the pressure changes by +1.52 and −1.37 GPa, which is a bulk modulus of 72.2 GPa. Each 1% of volume changes a by 0.40% and c by 0.20%.", "The r²SCAN gap changes by +132 meV when squeezed and by −132 meV when stretched, so dE/d ln V is −6.58 eV and dE/dP is 91.2 meV per GPa.", "The least direct gap changes by +133 meV when squeezed and by −134 meV when stretched, so its dE/d ln V is −6.67 eV and its dE/dP is 92.4 meV per GPa."]}, "run_times": {"this_property": ["r²SCAN relaxation in a fixed cell, 5 runs (30 atoms, 100 k-points): from 15 s (2 steps) to 25 s (4 steps) on 16 vCPUs (AMD EPYC), summing to 1.7 min.", "r²SCAN single point with band energies, 3 runs (30 atoms, bands at 29 k-points): from 11 s (3×3×3 k-mesh) to 13 s (48 k-points) on 16 vCPUs (AMD EPYC), summing to 36 s.", "Together these used 37 vCPU-minutes."]}}